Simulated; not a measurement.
{"formula": "Sr2CrO4", "space_group": "Pna2_1", "property": "magnetic ordering temperature, exchange couplings and magnons", "method": {"name": "r²SCAN+U (U = 1 eV on Cr) fit to collinear orders' energies, with a classical Monte Carlo", "program": "The DFT code and UppASD 6.0.2", "known_error": "On oxides and fluorides with a U it was mostly too low, and came within a quarter of the measured ordering temperature for 7 of 9 in our first test but only 1 of 11 in a second, where it gave 0.1 to 2 times the measured one, and it was far too high for a ferromagnetic iodide."}, "notes": ["These values belong to the calculated collinear order, which may well not be the real one, and another order would have others.", "The couplings are from the energies of collinear orders, with the relaxed crystal held. 22 runs were made, in cells of up to 112 atoms. The k-meshes have 8 to 12 points.", "The model leaves out anisotropy, which can hold a collinear order against a small gain.", "The Curie–Weiss temperature is much rougher than an ordering temperature, and can have the wrong sign where couplings compete.", "A coupling's neighbours are the number of such pairs that an atom of its first site has, on average.", "With the same couplings, quantum spins S would have mean-field and Curie–Weiss temperatures (S + 1)/S times as large as these classical ones.", "With a U the couplings and magnons may still be too strong. Classical spins order too low, which can hide that in the temperature.", "An element's sites are numbered as they come in the structure.", "The remaining notes are on the crystal's structure and ground state.", "In our tests on oxides, the gap in r²SCAN with a U missed measured ones by 0.5 eV on average, and was about as often too wide as too narrow.", "r²SCAN+U can choose the wrong magnetic order, or give one to a crystal that really has none."], "caution": "Some of these results are doubtful; see the notes after them.", "structure": {"cell": {"a": 14.157, "b": 5.809, "c": 10.014}, "sites": [["Sr", "4a", 0.0477, 0.2282, 0], ["Sr", "4a", 0.1199, 0.1908, 0.3641], ["Sr", "4a", 0.1301, 0.7219, 0.7755], ["Sr", "4a", 0.2048, 0.6903, 0.1389], ["Cr", "4a", 0.0245, 0.2755, 0.65], ["Cr", "4a", 0.2286, 0.6954, 0.4917], ["O", "4a", 0.0129, 0.054, 0.7671], ["O", "4a", 0.0302, 0.475, 0.22], ["O", "4a", 0.0453, 0.7798, 0.0056], ["O", "4a", 0.1225, 0.8422, 0.5258], ["O", "4a", 0.1386, 0.3634, 0.5996], ["O", "4a", 0.1997, 0.14, 0.135], ["O", "4a", 0.2061, 0.445, 0.9295], ["O", "4a", 0.2558, -0.0007, 0.8579]], "relaxed_in": "r²SCAN+U (U = 1 eV on Cr)", "starting_structure": "a measured one from the Crystallography Open Database"}, "values": {"neel_temperature_K": null, "mean_field_temperature_K": null, "curie_weiss_temperature_K": 0.45, "model_keeps_the_order": false, "magnon_bandwidth_meV": null, "mean_spins_with_what_they_induce_μB": {"Cr1": 2.0, "Cr2": 2.0}, "chief_couplings": [{"pair": "Cr1–Cr2", "distance_Å": 4.1, "neighbours": 1, "spins": "parallel", "J_meV": 0.72}, {"pair": "Cr1–Cr2", "distance_Å": 4.91, "neighbours": 1, "spins": "opposed", "J_meV": 0.05}, {"pair": "Cr1–Cr2", "distance_Å": 4.96, "neighbours": 1, "spins": "parallel", "J_meV": 0.04}, {"pair": "Cr1–Cr2", "distance_Å": 5.25, "neighbours": 1, "spins": "opposed", "J_meV": 0.11}, {"pair": "Cr1–Cr2", "distance_Å": 5.43, "neighbours": 1, "spins": "opposed", "J_meV": -1.1}, {"pair": "Cr1–Cr2", "distance_Å": 7.24, "neighbours": 1, "spins": "opposed", "J_meV": 0.07}, {"pair": "Cr1–Cr1", "distance_Å": 5.69, "neighbours": 2, "spins": "parallel", "J_meV": -0.13}, {"pair": "Cr1–Cr1", "distance_Å": 5.81, "neighbours": 2, "spins": "parallel", "J_meV": 0.05}, {"pair": "Cr1–Cr1", "distance_Å": 5.98, "neighbours": 2, "spins": "parallel", "J_meV": 0.39}, {"pair": "Cr1–Cr1", "distance_Å": 7.08, "neighbours": 2, "spins": "opposed", "J_meV": 0.03}, {"pair": "Cr2–Cr2", "distance_Å": 5.82, "neighbours": 2, "spins": "parallel", "J_meV": -0.24}, {"pair": "Cr2–Cr2", "distance_Å": 5.82, "neighbours": 2, "spins": "opposed", "J_meV": 0.13}, {"pair": "Cr2–Cr2", "distance_Å": 5.82, "neighbours": 2, "spins": "opposed", "J_meV": -0.05}, {"pair": "Cr2–Cr2", "distance_Å": 7.11, "neighbours": 2, "spins": "opposed", "J_meV": 0.06}]}, "ground_state": {"method": "r²SCAN+U", "program": "dft", "energy_above_hull_meV_per_atom": 0, "magnetic_order": "antiferromagnetic", "kind_of_order_is_decided_in_this_method": false}, "notes_on_the_results": {"notes": ["They are fitted to E = −Σ J e·e over pairs of unit vectors, so a positive J favours parallel spins. There are 16 couplings, out to 7.5 Å, which take in those of longer bonds. Of the couplings, 2 are too small to tell from none, and taken as none. The fit misses the energies by 0.01 meV per spin, where those energies span 2.2 meV per spin. One of the orders lies 0.29 meV per spin below the calculated order.", "All of one atom's couplings add up to: Cr1 +2.18, Cr2 +0.86 meV. In such a sum each counts as positive where it favours this order. In the model, parallel spins lie 0.70 meV per spin above this order, with the structure held.", "Cooled in UppASD, the model ends in a spiral or canted state, 0.48 meV per spin below this order. That gain is 38.7% of the cooled state's energy. In that state the Cr2–Cr2 pairs at 5.82 Å that are parallel in this order have a mean cosine of −0.71, and the Cr2–Cr2 pairs at 5.82 Å that are opposed in this order have a mean cosine of +0.38.", "In a classical Monte Carlo (UppASD) the cooled state orders at 5.2 K, against 9.6 K in mean field. Since that state isn't the collinear order that was calculated, neither of its temperatures is given as a value.", "The remaining notes are on the crystal's structure and ground state.", "The magnetic order is undecided, since the lowest states are too close to rank with confidence."]}, "run_times": {"this_property": ["r²SCAN+U single point, 22 runs (spin-polarised): from 26 s (56 atoms, 12 k-points) to 2.2 min (112 atoms, 8 k-points) on 16 vCPUs (AMD EPYC), summing to 22 min.", "UppASD, classical Heisenberg Monte Carlo temperature scan with the model's ground state (8 spins and 56 couplings per cell, supercells of some thousands of spins): 31 s on 16 vCPUs (Intel Xeon).", "Together these used 5.9 vCPU-hours."]}}